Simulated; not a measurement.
{"formula": "CoNi2Cu2", "space_group": "P-3m1", "property": "plasma frequency and Fermi velocity", "method": {"name": "r²SCAN", "program": "The DFT code and BoltzTraP2 26.3.1", "known_error": "In our tests on 28 metals, its plasma frequencies missed the measured ones by 13% in the median and were mostly too high, most of all in the magnets Fe and FeSn, at 1.7 and 2.6 times the measured."}, "notes": ["BoltzTraP2 interpolated the bands from 423 irreducible k-points. The sums over the Fermi surface are at 300 K, without spin–orbit coupling. The plasma frequency is Drude's, unscreened. All electrons are taken to have one mean free path λ, which isn't calculated. Correlations that make electrons heavier are left out.", "These are the figures of the magnetic order that is given, and can change much with that order.", "The remaining notes are on the crystal's structure and ground state.", "r²SCAN puts the magnetic metals Cr, Fe and Co too low in energy beside many of their compounds, so one that has been made can seem unstable, most of all where that element is among its competing phases.", "r²SCAN can give a metal moments that are too large, or that the real one lacks, and can choose the wrong order."], "caution": "The crystal's structure or ground state is in some doubt; see the notes after the results.", "structure": {"cell": {"a": 2.478, "c": 10.25}, "sites": [["Co", "1a", 0, 0, 0], ["Ni", "2d", "1/3", "2/3", 0.1949], ["Cu", "2d", "1/3", "2/3", 0.6024]], "relaxed_in": "r²SCAN", "starting_structure": "a calculated one from the Alexandria database"}, "values": {"plasma_frequency_eV": 6.95, "rms_fermi_velocity_1e5_m_per_s": 5.23, "resistivity_times_mean_free_path_1e-16_ohm_m2": 6.27, "lowest_plasma_frequency_eV": 6.07, "highest_plasma_frequency_eV": 7.36, "resistivity_times_mean_free_path_along_best_axis_1e-16_ohm_m2": 5.3, "resistivity_times_mean_free_path_along_worst_axis_1e-16_ohm_m2": 9.84, "spin_polarisation_of_current_percent": 39}, "ground_state": {"method": "r²SCAN", "program": "dft", "energy_above_hull_meV_per_atom": 36, "magnetic_order": "ferromagnetic", "kind_of_order_is_decided_in_this_method": false}, "notes_on_the_results": {"notes": ["The plasma frequency is 7.36 eV in the ab plane and 6.07 along c, with a root mean square of 6.95.", "The resistivity times λ is 5.30 × 10⁻¹⁶ Ω m² in the ab plane and 9.84 along c, with a harmonic mean of 6.27.", "The mean plasma frequency is 5.79 eV for the majority spin and 3.85 eV for the minority spin, which add in squares. In these sums the two spins have 0.15 and 0.59 states per eV and atom, with root-mean-square velocities of 9.77 and 3.24 × 10⁵ m/s. With one relaxation time, the current's spin polarisation is 39%, in favour of the majority spin.", "The remaining notes are on the crystal's structure and ground state.", "The magnetic order is undecided, since the lowest states are too close to rank with confidence."]}, "run_times": {"this_property": ["r²SCAN single point with band energies (5 atoms, 1,764 k-points, bands at 180 k-points, spin-polarised): 32 s on 4 vCPUs (AMD EPYC).", "r²SCAN single point with band energies, 2 runs (5 atoms, 1,764 k-points, spin-polarised): 17 s (bands at 423 k-points) and 17 s (bands at 320 k-points) on 16 vCPUs (AMD EPYC).", "BoltzTraP2, band interpolation and Boltzmann transport, 2 runs (5 atoms, 13 bands): 22 s (180 irreducible k-points) and 29 s (423 irreducible k-points) on 4 vCPUs (Intel Xeon).", "Together these used 15 vCPU-minutes."]}}